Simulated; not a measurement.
{"formula": "Na2Ca3B5O8(SO4)2(OH)2Cl", "space_group": "C2/c", "property": "orbital make-up of the electronic states", "method": {"name": "r²SCAN, with Löwdin's projections of the states", "program": "our DFT code", "known_error": "In our tests on 61 crystals, our DFT code and VASP agreed within 0.05 eV on a centre and 1 point on a share nine times in ten, but another choice of orbitals often changes a share by 10 to 60% of itself, and typically moves a centre by 0.1 eV, or by 0.3 for an early metal's d and 0.7 for a metal's p."}, "notes": ["Our DFT code projects the states on free atoms' orbitals, made orthogonal by Löwdin's method, and our own script averages over energy, so counts and shares are approximate.", "A shell's centre is the mean energy of the middle 80% of its filled states, over all its element's atoms, and its marks are the means around their 10% and 90% points. Its count includes its share of the bonds, so a formally empty shell has one too.", "What a shell has below the lowest energy that is counted, as in the 2s bands of N, O and F, is left out, so its count can be short.", "Energies are from the valence-band top, and states are counted down to −12 eV. A shell may have gaps between its marks, so its centre is a mean and needn't be a level. Weight in a distant band can pull a mark far out, and the centre too.", "The shares of the highest filled and the lowest empty state are means over any states that are degenerate with them. Those within 0.3 eV can differ, since a flatter band nearby can outweigh that state.", "The empty d shell of Ca is projected on for the shares, and not for the counts.", "The d shell of Ca is wide enough to take in part of the neighbours' states, so its weight in the filled states can be too high.", "The remaining notes are on the crystal's structure and ground state.", "The gap in r²SCAN is typically 20 to 30% too narrow, by our tests."], "caution": "Some of these results are doubtful; see the notes after them.", "structure": {"cell": {"a": 10.088, "b": 7.825, "c": 18.704, "beta": 92.82}, "sites": [["Na", "8f", 0.157, 0.2775, 0.0764], ["Ca", "4e", 0, 0.3928, 0.25], ["Ca", "8f", 0.0879, 0.2595, 0.5975], ["H", "8f", 0.1523, 0.0551, 0.423], ["B", "4e", 0, 0.8067, 0.25], ["B", "8f", 0.1658, 0.0137, 0.8175], ["B", "8f", 0.2397, 0.2694, 0.7496], ["S", "8f", 0.1376, 0.477, 0.4223], ["Cl", "4a", 0, 0, 0], ["O", "8f", 0.0128, 0.4548, 0.3759], ["O", "8f", 0.0397, 0.1017, 0.8151], ["O", "8f", 0.1105, 0.3114, 0.7297], ["O", "8f", 0.1352, 0.345, 0.9499], ["O", "8f", 0.1383, 0.3542, 0.4809], ["O", "8f", 0.154, 0.1425, 0.2725], ["O", "8f", 0.22, 0.0338, 0.3891], ["O", "8f", 0.2291, 0.3709, 0.2096], ["O", "8f", 0.2471, 0.0446, 0.6223]], "relaxed_in": "r²SCAN", "starting_structure": "a calculated one from the Materials Project"}, "values": {"filled_shells": {"H 1s": {"electrons_per_atom": 0.4, "centre_eV": -5.8, "lower_mark_eV": -8.1, "upper_mark_eV": -3.0}, "B 2p": {"electrons_per_atom": 1.1, "centre_eV": -5.04, "lower_mark_eV": -7.5, "upper_mark_eV": -2.4}, "S 3p": {"electrons_per_atom": 1.2, "centre_eV": -6.28, "lower_mark_eV": -6.5, "upper_mark_eV": -4.6}, "Cl 3p": {"electrons_per_atom": 5.7, "centre_eV": -0.89, "lower_mark_eV": -1.9, "upper_mark_eV": -0.4}, "O 2p": {"electrons_per_atom": 5.0, "centre_eV": -2.96, "lower_mark_eV": -6.9, "upper_mark_eV": -0.5}}, "shares_within_0.3_eV_of_the_valence_band_top_percent": {"O 2p": 92, "Cl 3p": 5, "Ca 3d": 1, "B 2p": 1, "the rest": 1}, "shares_within_0.3_eV_of_the_conduction_band_bottom_percent": {"Ca 3d": 4, "O 2p": 3, "H 1s": 2, "B 2p": 1, "the rest": 89}, "shares_of_the_highest_filled_state_percent": {"O 2p": 96, "Cl 3p": 1, "Ca 3d": 1, "the rest": 1}, "shares_of_the_lowest_empty_state_percent": {"Ca 3d": 3, "H 1s": 2, "O 2p": 2, "B 2p": 1, "the rest": 92}}, "ground_state": {"method": "r²SCAN", "program": "our DFT code", "energy_above_hull_meV_per_atom": 0, "magnetic_order": "none"}, "notes_on_the_results": {"notes": ["The rest of the states lies in shells that aren't named, such as most elements' outer s, or in no orbital, as between the atoms. At the conduction-band bottom it is so large that the named shells are a poor description. Most metals' empty p shells aren't projected on, so their neighbours' counts and shares take in part of that weight."]}, "run_times": {"this_property": ["Our DFT code, r²SCAN single point with density of states, 2 runs (66 atoms, 48 k-points, 243-point k-mesh for the density of states): 2.5 to 3.0 min each on 16 vCPUs (AMD EPYC).", "Of these, the runs added for the analysis of the shells (methods run: r²SCAN) used 40 vCPU-minutes.", "Of these, the runs added for the analysis of the band edges (methods run: r²SCAN) used 48 vCPU-minutes.", "A calculation may also rest on runs that weren't added for it."]}}